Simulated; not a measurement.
{"formula": "Ba6AsPo2I3", "space_group": "C2/m", "property": "relaxed structure and formation energy", "method": {"name": "r²SCAN+rVV10", "program": "our DFT code", "known_error": "On compounds with a large volume per atom in our tests, it missed measured formation enthalpies by 0.06 eV per atom and volumes by 1.7% on average."}, "notes": ["A learned potential took the relaxation's first steps, and DFT finished it. No distortion of lower symmetry was looked for, except any that an order of spins or orbitals brings, so the crystal may be unstable against one.", "The values with spin–orbit coupling rest on a further run, with no atom moved. All the others leave it out. In our tests on six compounds, our DFT code and VASP differed by 0.01 eV per atom on average in the coupling's effect on the formation energy.", "The hull is built from a list of measured and predicted phases of these elements, in the same method. Most of those were relaxed by a learned potential and then loosely by DFT, which in a few left the potential's cell as it was.", "Without spin–orbit coupling, which lowers free atoms of Tl, Pb, Bi and Po, the cohesive energy is too high.", "The density takes Po's mass number as 209.", "The states at the Fermi level are averaged over about 0.1 eV.", "A label such as Ba1 counts that element's sites, in the structure's order.", "Our list of phases has no other structure of this formula, so none was compared.", "Nearly all the compounds of Po from which the hull is built are copies of like elements' compounds, so a missing competing phase is likelier than usual.", "Polonium has no stable isotope, so this crystal is radioactive."], "structure": {"cell": {"a": 8.609, "b": 14.875, "c": 8.498, "beta": 109.66}, "sites": [["Ba", "4i", 0.2337, 0, 0.7679], ["Ba", "8j", 0.2314, 0.1562, 0.2271], ["As", "2a", 0, 0, 0], ["Po", "4g", 0, 0.3345, 0], ["I", "2d", 0, 0.5, 0.5], ["I", "4h", 0, 0.1743, 0.5]], "relaxed_in": "r²SCAN+rVV10", "before_relaxation": {"source": "a guess, made by putting other elements into another crystal's structure, with its cell estimated from like compounds, by learned potentials and a fit to DFT's volumes", "space_group": "C2/m", "cell": {"a": 8.637, "b": 14.941, "c": 8.706, "beta": 109.26}, "sites": [["Ba", "4i", 0.2334, 0, 0.7725], ["Ba", "8j", 0.2291, 0.1549, 0.2238], ["As", "2a", 0, 0, 0], ["Po", "4g", 0, 0.3343, 0], ["I", "2d", 0, 0.5, 0.5], ["I", "4h", 0, 0.1747, 0.5]]}}, "values": {"formation_energy_eV_per_atom": -1.752, "energy_above_hull_meV_per_atom": 2, "cohesive_energy_eV_per_atom": 3.89, "band_gap_eV": 0.0, "states_at_fermi_level_per_eV_per_atom": 0.4, "unenhanced_sommerfeld_coefficient_mJ_per_K2_per_mol_of_atoms": 0.95, "density_g_per_cm3": 5.5, "volume_Å3_per_atom": 42.7, "magnetic_order": "none", "formation_energy_with_spin_orbit_eV_per_atom": -1.712, "band_gap_with_spin_orbit_eV": 0.0, "states_at_fermi_level_with_spin_orbit_per_eV_per_atom": 0.4, "dimensions_of_bonding": 3, "is_polar": false, "nearest_neighbours_Å": {"Ba–As": 3.24, "Ba–Po": 3.48, "Ba–I": 3.54}, "neighbours": {"Ba1": "1 As at 3.26 Å, 2 Po at 3.49 Å and 3 I (2 at 3.59 and 1 at 3.74 Å) [BaAsI₃, with angles of 87, 93 and 180°]", "Ba2": "1 As at 3.24 Å, 2 Po at 3.48 Å and 3 I (2 at 3.54 and 1 at 3.67 Å) [BaAsI₃, with angles of 84 to 177°]", "As": "6 Ba (4 at 3.24 and 2 at 3.26 Å) [AsBa₆ octahedron]", "Po": "6 Ba (4 at 3.48 and 2 at 3.49 Å) [octahedron, angles 81 to 95°]", "I1": "6 Ba (4 at 3.54 and 2 at 3.74 Å) [IBa₆ octahedron, angles 82 to 98°]", "I2": "6 Ba (2 at 3.54, 2 at 3.59 and 2 at 3.67 Å) [IBa₆ octahedron, angles 81 to 95°]"}, "lowest_mixture_of_other_formulas": [{"formula": "Ba3AsI2", "space_group": "C2/m", "share_of_atoms": 0.5, "formation_energy_eV_per_atom": -1.718, "structure_is_from": "Alexandria"}, {"formula": "Ba3Po2I", "space_group": "Immm", "share_of_atoms": 0.5, "formation_energy_eV_per_atom": -1.789, "structure_is_by_analogy": true}], "energy_above_that_mixture_meV_per_atom": 2}, "notes_on_the_results": {"notes": ["Through its 1 As and 3 I, each Ba shares edges with 5 Ba, and corners with 10 Ba (Ba–As/I–Ba 88 to 180°). That count leaves out Po.", "The formation energy is relative to bcc Ba, grey As, simple cubic Po and solid I₂.", "The relaxed crystal is itself among the listed phases, one built by analogy with a form of Ba₆AsTe₂I₃.", "No moments survive from a start with parallel spins."]}, "run_times": {"relaxation_and_ground_state": ["The learned potential PET-MAD, first guess at the structure, which DFT may not use (12 atoms): 10 s on 4 vCPUs (AMD EPYC).", "Our DFT code, r²SCAN+rVV10 single point, 3 runs (12 atoms): from 17 s (80 k-points, light settings) to 37 s (3×3×3 k-mesh, spin-polarised) on 16 vCPUs (Intel Xeon), summing to 89 s.", "Our DFT code, r²SCAN+rVV10 relaxation, 2 runs (12 atoms): 2.6 min (192 k-points, 3 steps) and 2.9 min (80 k-points, 10 steps) on 16 vCPUs (Intel Xeon).", "Our DFT code, r²SCAN+rVV10 single point with band energies (12 atoms, 96 k-points, bands at 160 k-points): 41 s on 16 vCPUs (AMD EPYC).", "Our DFT code, r²SCAN+rVV10 single point with density of states (12 atoms, 36 k-points, 288-point k-mesh for the density of states): 32 s on 16 vCPUs (Intel Xeon).", "Our DFT code, r²SCAN+rVV10+SOC single point with density of states (12 atoms, 36 k-points, 288-point k-mesh for the density of states): 8.0 min on 16 vCPUs (Intel Xeon).", "Together these used 4.3 vCPU-hours."]}}